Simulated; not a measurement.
{"material": "amorphous Al₅₁Hf₂₉Ti₂₀ oxide", "family": "amorphous high-κ oxides", "design": {"base": "Al", "second": "Hf", "second_percent": 29, "third": "Ti", "third_percent": 20, "fourth": null, "fourth_percent": 0, "nitrogen": 0}, "nominal_atomic_percent": {"Al": 18.58, "Hf": 10.56, "O": 63.57, "Ti": 7.29}, "method": "One cell of this glass, which learned potentials quenched from the melt and DFT then relaxed. One cell's values scatter about the glass's. Springs kept the hot anions from pairing. So fast a quench leaves more disorder than a real glass has, and the composition may really crystallise or unmix. VASP then calculated the cells in r²SCAN+rVV10 at one k-point, without spin. A cell counts as relaxed if no force is over 0.15 eV/Å. A learned potential proposes how the ions follow a strain or a field, and directions in which it slides are pinned. That can leave one cell's modulus a fifth too high. The moduli are Voigt's averages, an upper bound. Neighbours are counted within 1.32 times the cation's usual distance to its three nearest anions, and their means are over the cations. The mean bond length averages each kind of bond's median. The formation energy is from the elements' crystals and molecules, whose runs had their own cutoff and k-meshes, with no correction. The electrons' responses are plain r²SCAN's. The spectrum is of independent electrons on a finer mesh, with the empty bands raised by HSE06's shift. Tauc's line is fitted where α is 30,000 to 200,000 per cm, and no gap is given where it ends well below the cells' lowest transitions. The index is at 633 nm, from ε∞ in a finite field, with that spectrum's dispersion.", "check_against_measurements": {"summary": "Against measurements on dense films and bulk glasses of oxides and oxynitrides, this method's mean error, and its root-mean-square error in a change, were: density 1% low and 5% (45 cases); Young's modulus 18% low and 21% (29 cases); index 1% high and 3% (34 cases); dielectric constant κ 3% low and 37% (76 cases); Tauc gap 13% low and 23% (31 cases, and 1 with no value). Over amorphous materials of all sorts, they were 1% high and 2% for 50 bond lengths, and 1% high and 13% for 53 coordination numbers. No formation energy or thermal conductivity was compared.", "properties": {"density": {"bar": "met", "least_change_taken_as_resolved": "12%"}, "Young's modulus": {"bar": "missed, with an error in a change of 21% (23% among films), against a bar of 11% and 64% for predicting no change", "least_change_taken_as_resolved": "26%"}, "refractive index": {"bar": "missed, with an error in a change of 4.1% among films, against a bar of 3.5% and 19% for predicting no change", "least_change_taken_as_resolved": "7%"}, "dielectric constant κ": {"bar": "missed, with an error in a change of 37% (45% among films), against a bar of 15% and 90% for predicting no change", "least_change_taken_as_resolved": "57%"}, "Tauc gap": {"bar": "missed, with an error in a change of 23%, against a bar of 9% and 39% for predicting no change", "least_change_taken_as_resolved": "26%"}, "mean bond length": {"bar": "missed, with an error in a change of 2.7% among films, against a bar of 2% and 22% for predicting no change", "least_change_taken_as_resolved": "4%"}, "mean coordination number": {"bar": "missed, with an error in a change of 13% (15% among films), against a bar of 10% and 69% for predicting no change", "least_change_taken_as_resolved": "17%"}}}, "atoms_in_the_cell": {"Al": 18, "Hf": 10, "O": 61, "Ti": 7}, "density_g_per_cm3": 5.363, "youngs_modulus_gpa": 114.248, "mean_coordination": 5.0, "mean_bond_length_angstrom": 1.928, "formation_energy_ev_per_atom": -3.387, "static_dielectric_constant": 15.015, "refractive_index": 1.94, "tauc_gap_ev": 4.599, "bulk_modulus_gpa": 101.694, "shear_modulus_gpa": 43.514, "electronic_dielectric_constant": 3.654, "hse06_gap_between_levels_at_gamma_ev": 4.273, "failures": [], "structure_from_the_learned_potential": {"cubic_cell_side_angstrom": 10.357, "positions_angstrom": {"Al": [[9.035, 6.293, 1.96], [1.152, 7.494, 6.882], [0.499, 4.638, 0.592], [0.887, 7.709, 3.122], [3.019, 9.392, 6.42], [0.143, 10.144, 8.074], [4.376, 8.695, 9.301], [6.414, 4.88, 5.774], [1.832, 9.093, 0.603], [7.702, 9.318, 9.078], [9.947, 3.17, 8.427], [9.185, 4.05, 5.838], [8.283, 7.18, 5.948], [7.457, 4.002, 8.451], [2.959, 1.52, 4.034], [5.842, 6.505, 7.638], [8.129, 1.255, 6.612], [4.564, 3.519, 3.728]], "Hf": [[2.058, 4.975, 3.002], [9.084, 9.774, 1.988], [9.207, 6.794, 8.822], [5.531, 0.303, 7.352], [6.276, 9.711, 4.328], [2.216, 3.643, 6.316], [4.336, 0.86, 1.323], [4.085, 7.119, 4.504], [2.857, 6.041, 9.443], [6.387, 8.139, 1.435]], "O": [[6.704, 0.847, 5.654], [3.036, 4.668, 7.801], [7.509, 7.076, 7.575], [2.507, 7.114, 3.21], [0.364, 8.699, 4.429], [8.086, 3.0, 6.845], [0.461, 3.747, 2.122], [3.107, 1.912, 10.279], [3.699, 9.804, 8.031], [4.546, 0.907, 3.314], [0.238, 3.486, 6.75], [1.238, 9.299, 6.956], [6.872, 4.754, 9.97], [1.118, 6.699, 8.513], [3.659, 2.738, 5.18], [9.049, 4.851, 8.229], [2.926, 7.988, 10.188], [1.5, 4.807, 4.856], [9.352, 8.873, 8.528], [0.481, 8.617, 1.642], [7.623, 7.773, 10.111], [6.156, 4.726, 7.5], [0.041, 1.189, 1.309], [6.162, 3.649, 4.608], [5.668, 3.552, 2.234], [7.737, 5.208, 2.407], [9.623, 5.873, 0.333], [2.534, 0.046, 1.501], [8.226, 10.311, 0.197], [1.993, 5.509, 0.861], [3.064, 3.043, 2.792], [2.753, 7.584, 6.052], [8.082, 5.434, 5.443], [8.177, 2.362, 1.989], [0.777, 3.451, 9.737], [5.991, 9.107, 8.567], [4.758, 9.389, 5.744], [2.447, 0.09, 5.067], [5.313, 6.494, 1.197], [7.608, 8.511, 5.089], [9.454, 0.471, 3.637], [9.008, 3.242, 4.23], [4.538, 6.982, 8.657], [9.885, 7.012, 6.591], [9.701, 0.492, 6.387], [5.019, 9.426, 0.559], [4.04, 5.233, 3.819], [5.149, 2.129, 8.057], [8.341, 7.869, 2.249], [5.481, 6.403, 5.851], [7.027, 9.98, 2.459], [5.335, 8.132, 3.33], [2.489, 2.155, 7.681], [1.192, 10.024, 9.622], [0.03, 1.441, 8.675], [1.116, 1.806, 4.117], [8.367, 2.771, 9.4], [5.911, 1.74, 0.285], [7.507, 0.504, 8.066], [0.112, 6.166, 2.943], [4.132, 4.418, 10.034]], "Ti": [[5.571, 4.783, 0.758], [3.702, 2.911, 8.76], [1.22, 1.439, 10.22], [0.499, 0.02, 5.001], [10.105, 2.25, 2.962], [7.646, 1.716, 0.306], [7.404, 3.652, 3.119]]}}, "structure_relaxed_by_dft": {"cubic_cell_side_angstrom": 10.351, "positions_angstrom": {"Al": [[9.02, 6.299, 1.957], [1.156, 7.475, 6.879], [0.501, 4.647, 0.589], [0.887, 7.7, 3.105], [3.018, 9.378, 6.417], [0.158, 10.133, 8.08], [4.368, 8.7, 9.298], [6.412, 4.878, 5.771], [1.845, 9.11, 0.637], [7.699, 9.307, 9.078], [9.913, 3.179, 8.404], [9.177, 4.058, 5.822], [8.283, 7.192, 5.927], [7.432, 4.0, 8.447], [2.964, 1.51, 4.038], [5.834, 6.534, 7.614], [8.133, 1.248, 6.61], [4.573, 3.501, 3.731]], "Hf": [[2.074, 4.969, 2.989], [9.072, 9.773, 1.998], [9.191, 6.794, 8.818], [5.534, 0.289, 7.34], [6.249, 9.732, 4.31], [2.212, 3.638, 6.322], [4.329, 0.874, 1.37], [4.082, 7.112, 4.483], [2.864, 6.047, 9.44], [6.368, 8.138, 1.429]], "O": [[6.711, 0.848, 5.651], [3.04, 4.662, 7.799], [7.504, 7.093, 7.555], [2.507, 7.105, 3.193], [0.368, 8.703, 4.403], [8.09, 2.998, 6.842], [0.489, 3.731, 2.106], [3.073, 1.879, 10.298], [3.708, 9.816, 8.021], [4.589, 0.896, 3.368], [0.234, 3.495, 6.739], [1.252, 9.278, 6.976], [6.862, 4.714, 9.985], [1.118, 6.678, 8.513], [3.654, 2.744, 5.186], [9.025, 4.851, 8.225], [2.915, 8.002, 10.178], [1.526, 4.818, 4.856], [9.359, 8.871, 8.541], [0.465, 8.613, 1.63], [7.618, 7.754, 10.1], [6.151, 4.749, 7.5], [0.054, 1.179, 1.308], [6.168, 3.644, 4.605], [5.672, 3.51, 2.23], [7.726, 5.204, 2.398], [9.613, 5.872, 0.338], [2.594, 10.324, 1.631], [8.22, 10.305, 0.202], [2.003, 5.503, 0.86], [3.094, 2.989, 2.779], [2.75, 7.573, 6.034], [8.076, 5.438, 5.437], [8.174, 2.35, 1.978], [0.753, 3.46, 9.717], [5.987, 9.095, 8.568], [4.749, 9.373, 5.734], [2.442, 0.102, 5.085], [5.291, 6.49, 1.156], [7.596, 8.519, 5.067], [9.452, 0.491, 3.641], [9.007, 3.248, 4.217], [4.527, 6.989, 8.64], [9.88, 7.01, 6.584], [9.704, 0.482, 6.388], [5.017, 9.432, 0.558], [4.056, 5.223, 3.768], [5.143, 2.129, 8.043], [8.322, 7.87, 2.246], [5.469, 6.397, 5.829], [7.022, 9.989, 2.447], [5.335, 8.129, 3.313], [2.459, 2.155, 7.714], [1.211, 10.057, 9.641], [0.002, 1.445, 8.655], [1.117, 1.809, 4.122], [8.346, 2.765, 9.384], [5.88, 1.73, 0.27], [7.504, 0.493, 8.059], [0.112, 6.156, 2.927], [4.113, 4.399, 10.041]], "Ti": [[5.55, 4.766, 0.766], [3.7, 2.888, 8.775], [1.183, 1.486, 10.186], [0.495, 0.03, 4.988], [10.105, 2.248, 2.957], [7.62, 1.71, 0.291], [7.403, 3.644, 3.105]]}}, "run_times": ["melt and quench on the learned potential PET-MAD-S 1.6 (with VASP's single points, to correct its pressure), 6 runs (96 to 99 atoms): 5,063 to 6,967 s each on 4 vCPUs (AMD EPYC).", "r²SCAN+rVV10 relaxation in VASP, 6 runs (96 to 99 atoms): 294 to 1,549 s each on 16 vCPUs (AMD EPYC, Intel Xeon).", "r²SCAN response to a field in VASP, 4 runs (96 to 99 atoms): 639 to 1,343 s each on 16 vCPUs (AMD EPYC, Intel Xeon).", "r²SCAN+rVV10 force constants in VASP, 4 runs (96 to 99 atoms): 699 to 1,108 s each on 16 vCPUs (AMD EPYC, Intel Xeon).", "r²SCAN+rVV10 elastic constants in VASP, 6 runs (96 to 99 atoms): 938 to 1,417 s each on 16 vCPUs (AMD EPYC, Intel Xeon).", "HSE06 levels in VASP, 4 runs (96 to 99 atoms): 144 to 185 s each on 16 vCPUs (AMD EPYC, Intel Xeon).", "r²SCAN optical spectrum in VASP, 4 runs (96 to 99 atoms): 514 to 1,039 s each on 16 vCPUs (AMD EPYC, Intel Xeon)."]}